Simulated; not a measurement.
{"material": "amorphous SiO₂/largely crystalline HfO₂ with an oxide layer of 50% Ce and 50% Yb, at 3.6×10¹⁴ cations/cm²", "family": "thinner and thicker dipole layers between amorphous silica and largely crystalline hafnia", "design": {"dopant": "Ce", "codopant": "Yb", "share": 50, "cations": 4}, "added_cations_1e14_per_cm2": {"Ce": 1.81, "Yb": 1.81}, "method": "Learned potentials made this structure. NEP89 quenched the two films, and PET-MAD relaxed them, and then, with every mass set to 25 u, melted the middle of the stack at 5000 K, held it at 3200 K for 4.5 ps, cooled it to 1400 K in 9 ps and then to 100 K, and relaxed it. r²SCAN in VASP at 420 eV (PAW, Γ point, dipole correction) then relaxed it for up to 12 steps, towards 0.12 eV/Å. Atoms tagged 0 stayed where the potentials put them, and those tagged 2 moved as one body. A threshold shift is the vacuum step of a blank, which is the same stack with a layer of HfO₂, less this stack's. The learned potential is poor for open 4f shells, so it melted Lu in place of Yb, and only the DFT relaxation tells the two apart. There Yb is trivalent, with its 4f electrons held in the core, so their levels are left out of the gap. Our DFT code has no PAW file of Eu, Gd or Yb with 4f in the core, so VASP calculated these cells. The undoped ones are our DFT code's. The blank's layer has as many cations as this one. What HSE06 adds to the blank is taken from a blank with eight. No cell was tested for whether bonds still join the silica to the hafnia.", "check_against_measurements": "At this dose the method failed its check. With La, Al and Y, mean shifts from the blank were 0.165 V off, where predicting no shift gives 0.166, though the three came out in the measured order. From the stack with no layer, which wasn't the check's zero, they were 0.05 V off. The measured values were interpolated or scaled from other doses, and the other elements and quantities are unchecked at this one. No measured shift was compared for Ce. No measured shift was compared for Yb.", "limits": "There is no silicon channel, gate metal or fixed charge, and the layer was put at the interface by hand. The potentials have no explicit long-range electrostatics. PET-MAD's energies favour large dipoles more than r²SCAN's do, so it probably exaggerates differences between layers. The slab's free faces can set its gap. The melt's height is fixed by an assumed volume for each oxide, which the added thickness mostly repeats.", "note": "This is one small glass. Its step scatters from glass to glass by 0.6 to 1.2 V, depending on the layer, so only the mean of many is a prediction. A state's shares are of its weight inside VASP's PAW spheres, and another division would give other shares.", "zero_of_the_shifts": "The blank only adds HfO₂ to HfO₂, which should shift nothing, yet its vacuum step lies 0.21 ± 0.05 V from that of the stack with no layer, for an unknown cause. So the zero of these shifts is unsure by about that much, and those from the blank were mostly more negative than the measured ones.", "threshold_shift_of_all_cells_V": {"mean": -0.228, "standard_error": 0.074, "cells": 122, "mean_from_the_stack_with_no_layer": -0.015}, "r2SCAN": {"vacuum_step_hafnia_less_silica_eV": -1.424, "slab_gap_eV": 1.293, "highest_filled_state_shares": {"O": 0.99, "Si": 0.01, "Hf": 0.0, "Ce": 0.0, "Yb": 0.0}, "lowest_empty_state_shares": {"O": 0.01, "Si": 0.0, "Hf": 0.0, "Ce": 0.99, "Yb": 0.0}, "threshold_shift_V": 0.048, "largest_force_left_eV_per_angstrom": 0.13, "dopants": {"Ce": {"effective_coordination_number": 5.85, "oxygen_bond_angstrom": 2.272, "share_of_its_oxygens_on_Si": 0.18, "share_of_its_oxygens_on_Hf": 0.82}, "Yb": {"effective_coordination_number": 4.86, "oxygen_bond_angstrom": 2.148, "share_of_its_oxygens_on_Si": 0.3, "share_of_its_oxygens_on_Hf": 0.8}}, "Si_O_Si_bridges": 43, "oxygens_on_one_Si": 10, "O_O_bonds": 0}, "structure_from_the_learned_potentials": {"cell_angstrom": [10.5, 10.5, 28.0], "elements": "O O O O Si O O Si O O O Si O O Si O O Si O O O O O O O O O O Si O Si O Si O O Si O Si O O O O Si O Si O O Si O O Si Si Si O O Si O O O O O Si Si O Si Si O Si Si Si O O O O O O O O O O Hf Hf Hf Hf Hf O Hf O O Hf Hf O O O O O O O O Hf O O O Hf Hf O Hf O O Hf Hf O Hf O O Hf O O O O O O Hf O O Hf Hf Hf O O Hf Hf Hf O Hf O O O O O O O O O O Ce O O Yb O O Ce Yb O O", "tags": "01000010101100001000110010110110011101110110101010101000111111100011011021212121222121112212122222112212122111122221211112211211211122221111122111111111111", "positions_angstrom": [[1.927, 1.31, 7.738], [8.944, 8.3, 13.036], [3.949, 4.829, 5.967], [0.362, 1.265, 5.617], [1.901, 1.433, 6.105], [4.692, 8.739, 5.483], [5.826, 4.499, 12.729], [2.369, 4.428, 6.097], [3.032, 1.586, 14.808], [0.579, 6.617, 7.541], [2.332, 6.44, 10.464], [6.062, 5.705, 11.672], [9.398, 4.539, 7.318], [5.057, 4.369, 8.168], [8.849, 8.543, 6.162], [2.846, 0.21, 5.591], [4.366, 3.089, 16.756], [0.757, 1.27, 8.854], [10.086, 7.746, 5.441], [2.122, 8.178, 5.962], [6.506, 8.992, 12.142], [0.27, 5.613, 12.102], [7.41, 8.107, 5.53], [7.438, 3.297, 8.543], [5.469, 2.59, 10.009], [5.612, 6.641, 6.776], [1.764, 0.277, 12.401], [2.913, 8.496, 11.852], [5.364, 5.053, 6.737], [4.858, 0.697, 16.475], [5.276, 4.16, 14.201], [6.166, 9.104, 7.601], [8.04, 3.655, 7.066], [3.681, 4.297, 14.513], [0.239, 4.957, 9.64], [9.677, 8.678, 9.283], [9.86, 1.13, 8.05], [4.409, 1.94, 15.527], [3.449, 1.692, 11.18], [1.027, 1.918, 10.27], [2.357, 2.89, 5.543], [8.389, 8.774, 10.35], [7.899, 8.197, 11.822], [6.804, 4.389, 6.256], [1.904, 1.719, 11.67], [1.598, 4.3, 7.552], [4.525, 7.994, 9.668], [5.981, 8.136, 6.293], [5.902, 0.998, 11.985], [1.528, 5.65, 5.342], [4.95, 1.273, 10.703], [9.491, 1.085, 6.463], [6.1, 3.821, 9.267], [8.904, 10.156, 6.011], [3.611, 9.394, 7.789], [0.962, 7.053, 6.023], [1.294, 2.793, 12.712], [10.443, 7.449, 10.05], [7.364, 6.631, 11.91], [0.285, 9.912, 9.278], [6.399, 5.035, 10.253], [5.892, 10.21, 12.981], [3.596, 7.384, 10.88], [8.875, 8.168, 7.737], [4.966, 9.235, 8.68], [0.256, 5.11, 8.056], [4.658, 6.506, 11.72], [0.716, 6.171, 10.648], [3.306, 9.262, 6.189], [2.792, 9.647, 12.98], [5.075, 0.039, 9.649], [8.444, 2.309, 6.243], [2.666, 6.71, 22.596], [2.683, 0.615, 19.048], [2.662, 1.461, 22.599], [1.75, 2.57, 16.992], [6.164, 9.15, 22.654], [2.474, 6.437, 15.474], [4.411, 1.5, 20.644], [2.122, 9.373, 14.426], [9.665, 5.339, 21.124], [4.414, 2.754, 22.229], [0.915, 8.002, 22.226], [1.142, 1.318, 15.356], [7.913, 8.003, 22.226], [7.832, 2.982, 16.572], [0.859, 6.596, 18.57], [9.601, 5.525, 19.01], [7.913, 1.503, 20.644], [0.914, 2.752, 22.227], [7.959, 6.928, 18.526], [2.665, 9.151, 22.658], [8.082, 8.219, 16.504], [0.916, 4.224, 20.838], [0.91, 1.502, 20.642], [2.664, 3.902, 22.656], [9.663, 6.707, 22.596], [7.911, 6.752, 20.642], [4.33, 8.321, 16.702], [2.328, 8.228, 16.047], [6.162, 6.709, 22.596], [9.664, 3.898, 22.65], [2.652, 5.623, 19.062], [2.666, 0.089, 21.13], [9.672, 9.544, 17.149], [6.164, 1.46, 22.599], [6.164, 5.339, 21.125], [6.177, 4.923, 15.268], [9.719, 8.063, 18.57], [7.927, 1.72, 18.455], [0.946, 1.477, 18.52], [7.914, 9.476, 20.838], [6.164, 0.089, 21.129], [9.665, 9.147, 22.65], [6.165, 3.901, 22.653], [9.602, 4.245, 16.792], [4.412, 6.75, 20.639], [8.714, 2.929, 13.095], [6.229, 5.6, 18.97], [6.303, 2.908, 18.618], [6.231, 0.305, 18.909], [4.414, 4.224, 20.839], [4.414, 8.001, 22.226], [8.016, 5.543, 17.05], [5.553, 2.505, 14.491], [7.914, 2.754, 22.227], [4.276, 7.031, 18.487], [6.231, 4.425, 17.238], [4.414, 9.474, 20.84], [9.852, 0.297, 15.019], [10.287, 4.055, 13.314], [2.832, 4.652, 16.312], [9.666, 0.089, 21.127], [0.918, 9.475, 20.84], [2.664, 5.338, 21.126], [7.914, 4.225, 20.837], [6.723, 10.415, 14.364], [2.33, 7.951, 18.129], [9.755, 2.78, 18.271], [9.701, 0.285, 18.93], [8.027, 0.354, 16.93], [9.664, 1.457, 22.599], [0.913, 6.75, 20.642], [10.373, 2.913, 15.218], [0.246, 8.086, 16.105], [6.17, 9.443, 16.802], [9.674, 5.278, 14.83], [0.986, 0.081, 16.98], [4.553, 1.595, 18.509], [4.331, 10.002, 13.349], [6.178, 8.036, 18.504], [8.199, 1.624, 14.702], [9.212, 7.322, 14.817], [4.412, 5.556, 17.176], [0.896, 5.159, 17.092]]}, "structure_after_r2SCAN": {"cell_angstrom": [10.5, 10.5, 28.0], "elements": "O O O O Si O O Si O O O Si O O Si O O Si O O O O O O O O O O Si O Si O Si O O Si O Si O O O O Si O Si O O Si O O Si Si Si O O Si O O O O O Si Si O Si Si O Si Si Si O O O O O O O O O O Hf Hf Hf Hf Hf O Hf O O Hf Hf O O O O O O O O Hf O O O Hf Hf O Hf O O Hf Hf O Hf O O Hf O O O O O O Hf O O Hf Hf Hf O O Hf Hf Hf O Hf O O O O O O O O O O Ce O O Yb O O Ce Yb O O", "tags": "01000010101100001000110010110110011101110110101010101000111111100011011021212121222121112212122222112212122111122221211112211211211122221111122111111111111", "positions_angstrom": [[1.927, 1.31, 7.738], [9.206, 8.375, 12.947], [3.949, 4.829, 5.967], [0.362, 1.265, 5.617], [1.901, 1.433, 6.105], [4.692, 8.739, 5.483], [6.181, 4.55, 12.508], [2.369, 4.428, 6.097], [3.461, 1.706, 14.579], [0.579, 6.617, 7.541], [2.498, 6.416, 10.374], [6.295, 5.822, 11.526], [9.398, 4.539, 7.318], [5.057, 4.369, 8.168], [8.849, 8.543, 6.162], [2.846, 0.21, 5.591], [4.774, 3.305, 16.549], [0.757, 1.27, 8.854], [10.086, 7.746, 5.441], [2.122, 8.178, 5.962], [6.74, 9.049, 12.122], [0.528, 5.756, 12.069], [7.41, 8.107, 5.53], [7.438, 3.297, 8.543], [5.563, 2.725, 10.091], [5.612, 6.641, 6.776], [1.936, 0.242, 12.2], [2.988, 8.401, 11.891], [5.364, 5.053, 6.737], [5.275, 0.903, 16.299], [5.689, 4.299, 14.008], [6.166, 9.104, 7.601], [8.04, 3.655, 7.066], [4.1, 4.486, 14.343], [0.277, 5.015, 9.648], [9.79, 8.728, 9.218], [9.86, 1.13, 8.05], [4.793, 2.128, 15.343], [3.558, 1.76, 11.09], [1.059, 1.959, 10.255], [2.357, 2.89, 5.543], [8.561, 8.895, 10.306], [8.126, 8.28, 11.764], [6.804, 4.389, 6.256], [2.031, 1.73, 11.574], [1.598, 4.3, 7.552], [4.605, 8.023, 9.689], [5.981, 8.136, 6.293], [6.043, 1.047, 11.894], [1.528, 5.65, 5.342], [5.061, 1.337, 10.639], [9.491, 1.085, 6.463], [6.144, 3.909, 9.252], [8.904, 10.156, 6.011], [3.611, 9.394, 7.789], [0.962, 7.053, 6.023], [1.501, 2.734, 12.737], [10.613, 7.536, 9.99], [7.604, 6.726, 11.764], [0.401, 9.972, 9.214], [6.52, 5.234, 10.054], [6.092, 10.281, 12.898], [3.725, 7.353, 10.887], [8.875, 8.168, 7.737], [4.966, 9.235, 8.68], [0.256, 5.11, 8.056], [4.857, 6.55, 11.712], [0.874, 6.246, 10.569], [3.306, 9.262, 6.189], [2.969, 9.676, 12.869], [5.118, 0.095, 9.591], [8.444, 2.309, 6.243], [3.198, 7.025, 22.311], [3.191, 0.927, 18.772], [3.194, 1.776, 22.314], [2.168, 2.813, 16.672], [6.696, 9.465, 22.369], [3.031, 6.744, 15.36], [4.943, 1.816, 20.359], [2.317, 9.613, 14.349], [10.197, 5.654, 20.839], [4.946, 3.069, 21.943], [1.447, 8.318, 21.941], [1.549, 1.516, 15.062], [8.445, 8.318, 21.941], [8.302, 3.207, 16.369], [1.354, 6.933, 18.248], [10.139, 5.822, 18.715], [8.445, 1.818, 20.358], [1.446, 3.068, 21.942], [8.477, 7.205, 18.27], [3.197, 9.466, 22.373], [8.648, 8.451, 16.332], [1.448, 4.539, 20.553], [1.442, 1.817, 20.357], [3.197, 4.217, 22.371], [10.195, 7.022, 22.311], [8.444, 7.068, 20.356], [4.876, 8.527, 16.462], [2.88, 8.531, 15.936], [6.694, 7.025, 22.311], [10.196, 4.214, 22.364], [3.156, 5.882, 18.744], [3.199, 0.404, 20.844], [10.181, 9.791, 17.001], [6.696, 1.776, 22.314], [6.696, 5.654, 20.84], [6.644, 5.078, 15.018], [10.182, 8.377, 18.46], [8.414, 1.995, 18.222], [1.452, 1.742, 18.236], [8.446, 9.791, 20.553], [6.696, 0.405, 20.843], [10.197, 9.462, 22.364], [6.697, 4.216, 22.368], [10.102, 4.469, 16.626], [4.944, 7.066, 20.354], [8.985, 3.11, 12.975], [6.752, 5.898, 18.714], [6.805, 3.202, 18.38], [6.765, 0.595, 18.652], [4.946, 4.539, 20.554], [4.946, 8.316, 21.941], [8.516, 5.783, 16.815], [5.966, 2.66, 14.326], [8.447, 3.069, 21.942], [4.826, 7.267, 18.236], [6.755, 4.69, 16.994], [4.946, 9.789, 20.554], [10.267, 0.442, 14.806], [10.575, 4.174, 13.22], [3.323, 4.934, 16.154], [10.198, 0.404, 20.841], [1.45, 9.79, 20.555], [3.197, 5.654, 20.841], [8.446, 4.541, 20.552], [6.963, 10.553, 14.252], [2.917, 8.256, 17.981], [10.239, 3.03, 18.077], [10.214, 0.566, 18.676], [8.524, 0.599, 16.706], [10.197, 1.772, 22.314], [1.445, 7.065, 20.357], [10.696, 3.058, 15.046], [0.823, 8.16, 16.206], [6.676, 9.699, 16.576], [10.102, 5.451, 14.69], [1.46, 0.32, 16.735], [5.07, 1.888, 18.272], [4.53, 9.973, 13.198], [6.705, 8.312, 18.252], [8.574, 1.771, 14.56], [9.797, 7.511, 14.707], [4.972, 5.787, 16.938], [1.384, 5.396, 16.845]]}, "run_times": ["melt and quench of 2 cells with the learned potential PET-MAD, 64 runs (155 atoms): 1,972 to 4,486 s each on 4 vCPUs (AMD EPYC, Intel Xeon).", "r²SCAN relaxation in VASP, 128 runs (155 atoms): 1,279 to 12,850 s each on 16 vCPUs (AMD EPYC, Intel Xeon).", "HSE06 single point in VASP, 4 runs (155 atoms): 1,274 to 2,523 s each on 16 vCPUs (AMD EPYC, Intel Xeon)."]}